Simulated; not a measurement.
{"formula": "Y2Ni2Al", "space_group": "Cmmm", "property": "relaxed structure and formation energy", "method": {"name": "r²SCAN", "program": "dft", "known_error": "On alloys and other crystals with few anions or none in our tests, it missed measured formation enthalpies by 0.05 eV per atom and volumes by 1.5% on average. Its competing phases and elements may have used any of our builds. Put on one zero, their energies agreed within 0.13 meV per atom in nine of ten, but about one magnetic run in fifty ended in another state."}, "notes": ["A learned potential took the relaxation's first steps, and DFT finished it. No distortion of lower symmetry was looked for, except any that an order of spins or orbitals brings, so the crystal may be unstable against one.", "The hull is built from a list of measured and predicted phases of these elements, in the same method. Most of those were relaxed by a learned potential and then loosely by DFT, which in a few left the potential's cell as it was.", "In our tests the cohesive energies of 22 transition metals missed by 0.4 eV per atom on average, and a compound carries its elements' errors in proportion.", "The states at the Fermi level are averaged over about 0.1 eV.", "The formation energy is relative to hcp Y (ferromagnetic in r²SCAN, unlike the real metal; the moments lower that metal by about 40 meV per Y atom), ferromagnetic fcc Ni and fcc Al."], "structure": {"cell": {"a": 3.841, "b": 13.57, "c": 3.69}, "sites": [["Y", "4i", 0, 0.1321, 0], ["Ni", "4j", 0, 0.3041, 0.5], ["Al", "2c", 0.5, 0, 0.5]], "relaxed_in": "r²SCAN", "before_relaxation": {"source": "a calculated one from the Alexandria database", "space_group": "Cmmm", "cell": {"a": 3.886, "b": 13.67, "c": 3.676}, "sites": [["Y", "4i", 0, 0.1324, 0], ["Ni", "4j", 0, 0.3056, 0.5], ["Al", "2c", 0.5, 0, 0.5]]}}, "values": {"formation_energy_eV_per_atom": -0.471, "energy_above_hull_meV_per_atom": 49, "cohesive_energy_eV_per_atom": 4.7, "band_gap_eV": 0.0, "states_at_fermi_level_per_eV_per_atom": 0.53, "unenhanced_sommerfeld_coefficient_mJ_per_K2_per_mol_of_atoms": 1.26, "density_g_per_cm3": 5.56, "volume_Å3_per_atom": 19.23, "magnetic_order": "none", "dimensions_of_bonding": 3, "is_polar": false, "nearest_neighbours_Å": {"Ni–Ni": 2.42, "Ni–Al": 2.66, "Y–Ni": 2.8}, "neighbours": {"Y": "6 Ni (4 at 2.80 and 2 at 2.97 Å), 4 Al at 3.21 Å and 7 Y at 3.59 to 3.84 Å", "Ni": "2 Ni at 2.42 Å, 1 Al at 2.66 Å and 6 Y (4 at 2.80 and 2 at 2.97 Å)", "Al": "2 Ni at 2.66 Å (180° apart) and 8 Y at 3.21 Å"}, "shortest_distances_of_other_pairs_Å": {"Al–Al": 3.69}, "lowest_mixture_of_other_formulas": [{"formula": "YNiAl", "space_group": "Pnma", "share_of_atoms": 0.6, "formation_energy_eV_per_atom": -0.598, "structure_is_by_analogy": true}, {"formula": "YNi", "space_group": "Pnma", "share_of_atoms": 0.4, "formation_energy_eV_per_atom": -0.374, "structure_is_from": "the Materials Project"}], "energy_above_that_mixture_meV_per_atom": 38}, "notes_on_the_results": {"notes": ["The crystal lies 49 meV per atom above another structure of this formula, one from the Materials Project in space group Immm. That structure has a formation energy of −0.519 eV per atom and 18.7 Å³ per atom, and is listed with 5 atoms in its primitive cell. On its own mesh of k-points, that structure's gap is zero in r²SCAN.", "The relaxed crystal is itself among the listed phases, one built by analogy with a form of Y₂Ni₂In.", "No lower state came from starting with parallel or opposed spins."]}, "run_times": {"relaxation_and_ground_state": ["The learned potential PET-OMat, first guess at the structure, which DFT may not use (5 atoms): 7 s on 4 vCPUs (AMD EPYC).", "r²SCAN single point, 11 runs: from 8 s (5 atoms, 336 k-points, light settings) to 29 s (10 atoms, 192 k-points, spin-polarised, light settings) on 4 vCPUs (Intel Xeon), summing to 2.9 min.", "r²SCAN single point (10 atoms, 168 k-points, spin-polarised, light settings): 8 s on 16 vCPUs (Intel Xeon).", "r²SCAN relaxation (5 atoms, 400 k-points, 5 steps): 21 s on 4 vCPUs (Intel Xeon).", "r²SCAN single point with band energies (5 atoms, 448 k-points, bands at 364 k-points): 29 s on 4 vCPUs (Intel Xeon).", "Together these used 18 vCPU-minutes."]}}